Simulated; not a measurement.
{"formula": "NaSmGeO4", "space_group": "Pnma", "property": "phonon spectrum", "method": {"name": "harmonic phonons by finite displacements in r²SCAN", "program": "Our DFT code for the forces and phonopy 4.13 for the interpolation, with our own scripts for the force constants and sums", "known_error": "In our tests of r²SCAN on insulators without moments, the highest optical frequency at Γ, without any longitudinal shift, was typically 1.3% from the measured one (91 crystals) and the entropy at 298 K 1.2% (62), with nine in ten within about 6 and 4%, but one soft polar mode was 30% too low."}, "notes": ["The force constants are from frozen waves at 8 distinct wavevectors, on a superlattice that is at least 10 Å across.", "The LO–TO splitting is from Born charges and ε∞ found by perturbation theory in our DFT code with r²SCAN.", "The optical frequencies at Γ are without the shift of the longitudinal modes.", "The sums over the modes are given whether or not the crystal survives to each temperature, and leave out anharmonicity and thermal expansion.", "The sums also lack the part of the 4f electrons that are held in the core.", "An instability between the calculated wavevectors could be missed, as could a weak one to a uniform strain.", "The Debye temperature is that of a Debye spectrum with the same mean frequency, and can lie far from the usual one, which rests on the sound waves.", "The dispersion's lines are in the reciprocal axes of the conventional cell, and run from Γ up to the wave that doubles the primitive cell. A point with * is interpolated, which is least sure for the lowest branches, and can make a real mode imaginary. At ζ = 0 the longitudinal modes have their shift for that direction.", "Wavevectors q are in the reciprocal axes of the conventional cell.", "Our tests of these vibrations against measurement had no crystal with a partly filled 4f shell in the core.", "The remaining notes are on the crystal's structure and ground state.", "Sm is calculated as trivalent, with its 4f electrons held in the core, so their moment and levels are left out. Its PAW file is pslibrary's, regenerated with an added f projector that was set by agreement with VASP.", "Sm's empty 4f level may really lie below the conduction band, and narrow the gap.", "The gap in r²SCAN is usually too narrow, unless a real 4f level lies inside it."], "values": {"has_imaginary_modes": false, "highest_frequency_cm-1": 846, "optical_frequencies_at_gamma_cm-1": [59, 67, 84, 103, 108, 108, 112, 114, 119, 130, 130, 132, 133, 147, 148, 151, 158, 165, 166, 167, 170, 176, 178, 180, 186, 192, 192, 195, 205, 213, 223, 224, 226, 240, 240, 246, 261, 268, 269, 274, 276, 280, 284, 297, 298, 317, 322, 351, 353, 355, 367, 368, 369, 383, 396, 403, 411, 412, 415, 418, 438, 448, 451, 501, 531, 641, 642, 645, 646, 701, 703, 727, 728, 755, 762, 768, 773, 779, 780, 793, 833], "highest_longitudinal_frequency_at_gamma_cm-1": 846, "frequencies_at_zone_boundary_cm-1": {"q = (1/2, 0, 0)": [39, 39, 40, 40, 78, 78, 94, 94, 103, 103, 125, 125, 126, 126, 136, 136, 142, 142, 158, 158, 166, 166, 168, 168, 174, 174, 185, 185, 194, 194, 202, 202, 220, 220, 232, 232, 241, 241, 254, 254, 269, 269, 273, 273, 291, 291, 301, 301, 320, 320, 357, 357, 359, 359, 384, 384, 393, 393, 413, 413, 415, 415, 430, 430, 450, 450, 530, 530, 641, 641, 645, 645, 702, 702, 733, 733, 765, 765, 775, 775, 786, 786, 834, 834], "q = (0, 1/2, 0)": [68, 68, 69, 69, 81, 81, 99, 99, 106, 106, 117, 117, 133, 133, 145, 145, 147, 147, 155, 155, 161, 161, 165, 165, 193, 193, 197, 197, 207, 207, 207, 207, 211, 211, 225, 225, 246, 246, 247, 247, 264, 264, 265, 265, 274, 274, 288, 288, 340, 340, 342, 342, 365, 365, 371, 371, 403, 403, 408, 408, 419, 419, 434, 434, 478, 478, 490, 490, 668, 668, 675, 675, 707, 707, 733, 733, 759, 759, 770, 770, 779, 779, 806, 806], "q = (1/2, 1/2, 0)": [71, 71, 71, 71, 81, 81, 81, 81, 120, 120, 120, 120, 136, 136, 136, 136, 152, 152, 152, 152, 162, 162, 162, 162, 193, 193, 193, 193, 206, 206, 206, 206, 222, 222, 222, 222, 247, 247, 247, 247, 265, 265, 265, 265, 280, 280, 280, 280, 341, 341, 341, 341, 367, 367, 367, 367, 412, 412, 412, 412, 419, 419, 419, 419, 486, 486, 486, 486, 671, 671, 671, 671, 714, 714, 714, 714, 770, 770, 770, 770, 794, 794, 794, 794], "q = (0, 0, 1/2)": [76, 76, 77, 77, 81, 81, 96, 96, 97, 97, 98, 98, 125, 125, 132, 132, 146, 146, 148, 148, 158, 158, 173, 173, 176, 176, 187, 187, 201, 201, 205, 205, 205, 205, 219, 219, 235, 235, 259, 259, 268, 268, 276, 276, 279, 279, 285, 285, 326, 326, 350, 350, 355, 355, 377, 377, 388, 388, 396, 396, 409, 409, 445, 445, 487, 487, 521, 521, 643, 643, 644, 644, 703, 703, 723, 723, 759, 759, 772, 772, 806, 806, 815, 815], "q = (1/2, 1/2, 1/2)": [77, 77, 77, 77, 93, 93, 93, 93, 119, 119, 119, 119, 133, 133, 133, 133, 152, 152, 152, 152, 162, 162, 162, 162, 179, 179, 179, 179, 199, 199, 199, 199, 218, 218, 218, 218, 241, 241, 241, 241, 270, 270, 270, 270, 276, 276, 276, 276, 336, 336, 336, 336, 366, 366, 366, 366, 399, 399, 399, 399, 431, 431, 431, 431, 495, 495, 495, 495, 666, 666, 666, 666, 705, 705, 705, 705, 766, 766, 766, 766, 807, 807, 807, 807], "q = (1/2, 0, 1/2)": [77, 77, 77, 77, 80, 80, 81, 81, 96, 96, 115, 115, 126, 126, 137, 137, 142, 142, 149, 149, 157, 157, 170, 170, 175, 175, 188, 188, 198, 198, 204, 204, 209, 209, 220, 220, 235, 235, 257, 257, 269, 269, 273, 273, 279, 279, 285, 285, 326, 326, 349, 349, 359, 359, 378, 378, 389, 389, 396, 396, 409, 409, 443, 443, 488, 488, 521, 521, 643, 643, 644, 644, 708, 708, 716, 716, 764, 764, 767, 767, 804, 804, 817, 817], "q = (0, 1/2, 1/2)": [79, 79, 82, 82, 89, 89, 104, 104, 112, 112, 122, 122, 127, 127, 129, 129, 150, 150, 154, 154, 158, 158, 168, 168, 175, 175, 186, 186, 193, 193, 208, 208, 208, 208, 223, 223, 240, 240, 244, 244, 267, 267, 274, 274, 276, 276, 279, 279, 334, 334, 338, 338, 366, 366, 367, 367, 395, 395, 396, 396, 423, 423, 444, 444, 484, 484, 503, 503, 664, 664, 667, 667, 695, 695, 717, 717, 759, 759, 771, 771, 804, 804, 810, 810]}, "dispersion_cm-1": {"(ζ, 0, 0)": {"ζ = 0": [0, 0, 0, 59, 67, 84, 103, 107, 108, 112, 114, 119, 130, 130, 132, 134, 147, 147, 151, 158, 165, 166, 170, 174, 176, 178, 180, 186, 192, 192, 195, 205, 213, 223, 224, 239, 240, 240, 246, 267, 269, 269, 274, 275, 280, 284, 297, 317, 317, 322, 351, 353, 367, 368, 369, 383, 396, 403, 409, 411, 412, 418, 420, 438, 448, 451, 529, 531, 641, 642, 645, 646, 701, 703, 728, 746, 755, 768, 773, 776, 779, 793, 833, 834], "ζ = 1/4*": [20, 21, 37, 53, 61, 87, 102, 102, 105, 109, 117, 120, 128, 130, 132, 136, 142, 149, 152, 161, 163, 165, 167, 174, 174, 175, 182, 187, 192, 195, 198, 204, 215, 224, 226, 237, 240, 241, 248, 262, 269, 269, 273, 275, 285, 290, 295, 313, 318, 321, 353, 354, 362, 364, 376, 386, 391, 401, 408, 413, 417, 417, 422, 436, 449, 451, 529, 531, 641, 642, 645, 646, 701, 702, 729, 740, 760, 768, 774, 776, 781, 791, 833, 834], "ζ = 1/2": [39, 39, 40, 40, 78, 78, 94, 94, 103, 103, 125, 125, 126, 126, 136, 136, 142, 142, 158, 158, 166, 166, 168, 168, 174, 174, 185, 185, 194, 194, 202, 202, 220, 220, 232, 232, 241, 241, 254, 254, 269, 269, 273, 273, 291, 291, 301, 301, 320, 320, 357, 357, 359, 359, 384, 384, 393, 393, 413, 413, 415, 415, 430, 430, 450, 450, 530, 530, 641, 641, 645, 645, 702, 702, 733, 733, 765, 765, 775, 775, 786, 786, 834, 834]}, "(0, ζ, 0)": {"ζ = 0": [0, 0, 0, 59, 67, 84, 103, 107, 108, 112, 118, 119, 130, 130, 132, 133, 147, 151, 158, 162, 165, 166, 167, 170, 176, 178, 182, 186, 192, 192, 195, 205, 213, 223, 224, 226, 240, 246, 249, 261, 267, 269, 274, 275, 283, 284, 297, 298, 322, 332, 351, 353, 355, 367, 368, 383, 396, 403, 411, 412, 415, 418, 438, 448, 451, 451, 501, 531, 641, 642, 646, 701, 703, 727, 728, 741, 755, 762, 768, 773, 779, 780, 793, 833], "ζ = 1/4*": [34, 36, 64, 72, 83, 85, 93, 95, 98, 114, 119, 126, 128, 135, 137, 144, 146, 148, 151, 158, 163, 164, 167, 172, 179, 180, 190, 194, 195, 199, 203, 211, 211, 218, 220, 225, 246, 246, 251, 255, 262, 268, 268, 272, 278, 285, 287, 294, 324, 333, 351, 357, 361, 367, 368, 369, 399, 404, 410, 411, 413, 425, 432, 442, 462, 464, 494, 516, 653, 654, 658, 694, 701, 722, 729, 738, 757, 761, 769, 772, 779, 780, 796, 823], "ζ = 1/2": [68, 68, 69, 69, 81, 81, 99, 99, 106, 106, 117, 117, 133, 133, 145, 145, 147, 147, 155, 155, 161, 161, 165, 165, 193, 193, 197, 197, 207, 207, 207, 207, 211, 211, 225, 225, 246, 246, 247, 247, 264, 264, 265, 265, 274, 274, 288, 288, 340, 340, 342, 342, 365, 365, 371, 371, 403, 403, 408, 408, 419, 419, 434, 434, 478, 478, 490, 490, 668, 668, 675, 675, 707, 707, 733, 733, 759, 759, 770, 770, 779, 779, 806, 806]}, "(0, 0, ζ)": {"ζ = 0": [0, 0, 0, 59, 67, 84, 103, 107, 108, 112, 114, 119, 130, 130, 132, 133, 147, 147, 156, 158, 165, 166, 167, 171, 176, 178, 180, 186, 192, 193, 195, 205, 223, 224, 226, 227, 240, 240, 246, 261, 267, 274, 275, 275, 280, 297, 298, 299, 317, 322, 351, 353, 355, 367, 368, 369, 394, 396, 403, 411, 412, 415, 418, 438, 451, 501, 524, 531, 641, 642, 645, 646, 701, 703, 727, 736, 755, 762, 773, 779, 780, 793, 806, 846], "ζ = 1/4*": [43, 43, 68, 69, 78, 80, 100, 100, 101, 107, 108, 116, 118, 124, 129, 143, 149, 154, 155, 156, 158, 163, 163, 165, 174, 175, 184, 189, 192, 197, 199, 204, 212, 220, 225, 226, 236, 241, 254, 259, 264, 271, 277, 277, 278, 288, 291, 295, 320, 324, 349, 354, 355, 361, 372, 377, 385, 395, 400, 402, 405, 416, 431, 446, 464, 498, 523, 527, 641, 642, 645, 645, 702, 704, 722, 732, 756, 761, 771, 776, 793, 801, 806, 834], "ζ = 1/2": [76, 76, 77, 77, 81, 81, 96, 96, 97, 97, 98, 98, 125, 125, 132, 132, 146, 146, 148, 148, 158, 158, 173, 173, 176, 176, 187, 187, 201, 201, 205, 205, 205, 205, 219, 219, 235, 235, 259, 259, 268, 268, 276, 276, 279, 279, 285, 285, 326, 326, 350, 350, 355, 355, 377, 377, 388, 388, 396, 396, 409, 409, 445, 445, 487, 487, 521, 521, 643, 643, 644, 644, 703, 703, 723, 723, 759, 759, 772, 772, 806, 806, 815, 815]}}, "density_of_states": {"bin_width_cm-1": 50, "percent_of_modes": [1, 9, 12, 14, 11, 11, 4, 8, 7, 3, 2, 0, 2, 4, 4, 6, 3]}, "mean_frequency_cm-1": 337, "mean_frequency_by_element_cm-1": {"Na": 194, "Sm": 140, "Ge": 297, "O": 433}, "debye_temperature_of_the_mean_frequency_K": 647, "widest_gap_cm-1": 110, "branch_groups": [{"branches": 68, "range_cm-1": [0, 531], "kinetic_energy_percent": {"O": 50, "Na": 18, "Sm": 18, "Ge": 15}}, {"branches": 8, "range_cm-1": [641, 746], "kinetic_energy_percent": {"O": 86, "Ge": 14}}, {"branches": 8, "range_cm-1": [755, 846], "kinetic_energy_percent": {"O": 89, "Ge": 11}}], "zero_point_energy_meV_per_atom": 62.7, "vibrational_free_energy_meV_per_atom": {"50 K": 62, "100 K": 61, "200 K": 50, "298 K": 31, "600 K": -63, "1000 K": -243}, "vibrational_entropy_J_per_K_mol_atoms": {"50 K": 1.6, "100 K": 5.9, "200 K": 14.7, "298 K": 21.8, "600 K": 36.9, "1000 K": 49.1}, "isochoric_heat_capacity_J_per_K_mol_atoms": {"50 K": 3.6, "100 K": 9.3, "200 K": 16.1, "298 K": 19.5, "600 K": 23.2, "1000 K": 24.3}, "isochoric_specific_heat_at_298_K_J_per_g_K": 0.441, "mean_on_site_force_constant_N_per_m": {"Na": 56, "Sm": 231, "Ge": 587, "O": 222}, "rms_displacement_along_one_axis_at_298_K_Å": {"Na": 0.112, "Sm": 0.073, "Ge": 0.074, "O": 0.094}, "rms_displacement_along_one_axis_at_0_K_Å": {"Na": 0.065, "Sm": 0.032, "Ge": 0.036, "O": 0.059}, "rms_displacement_by_axis_at_298_K_Å": {"Na": {"a": 0.12, "b": 0.11, "c": 0.106}, "Sm": {"a": 0.071, "b": 0.072, "c": 0.077}, "Ge": {"a": 0.071, "b": 0.078, "c": 0.072}, "O": {"a": 0.093, "b": 0.097, "c": 0.091}}}, "structure": {"cell": {"a": 11.617, "b": 6.585, "c": 5.307}, "sites": [["Na", "4a", 0, 0, 0], ["Sm", "4c", 0.2214, 0.25, 0.5008], ["Ge", "4c", 0.4053, 0.25, 0.0615], ["O", "4c", 0.0444, 0.25, 0.3147], ["O", "4c", 0.393, 0.25, 0.7366], ["O", "8d", 0.1699, 0.5456, 0.7102]], "relaxed_in": "r²SCAN", "starting_structure": "a calculated one from the Materials Project"}, "ground_state": {"method": "r²SCAN", "program": "our DFT code", "energy_above_hull_meV_per_atom": 0, "magnetic_order_without_4f_moments": "none"}, "notes_on_the_results": {"notes": ["The zone's boundary is listed only where a wave doubles the cell. The softest mode there has 55% of its kinetic energy on Sm, 22% on Ge and 17% on O, and moves the atoms mostly along b."]}, "run_times": {"this_property": ["Our DFT code, r²SCAN single point (28 atoms, 32 k-points): 23 s on 4 vCPUs (AMD EPYC).", "Our DFT code, r²SCAN single point, 114 runs: from 10 s (28 atoms, 32 k-points) to 34 s (56 atoms, 16 k-points) on 16 vCPUs, summing to 39 min.", "Our DFT code, r²SCAN DFPT permittivity and Born charges with their ground state (28 atoms, 24 k-points, 96-point k-mesh for the field's response in a reduced basis): 4.4 min on 16 vCPUs (AMD EPYC).", "phonopy, phonon spectrum and thermal properties from given force constants (28 atoms): 5 s on 4 vCPUs (AMD EPYC).", "phonopy, phonon density of states from given force constants (28 atoms): 3 s on 4 vCPUs (AMD EPYC).", "phonopy, phonon dispersion from given force constants (28 atoms): 2 s on 4 vCPUs (AMD EPYC).", "Together these used 12 vCPU-hours."]}}